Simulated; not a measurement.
{"subject": "A substitution in water: the Si–O bond of C[Si](C)(C)[O:2][Si:1](C)(C)C, attacked in water by OH⁻, with 3 further water molecules", "context": "The etchant is met in TMAH, KOH and ammonia baths. Clusters and etchants are crossed systematically, so this needn't be a workable etch, and one step's rate isn't a film's etch rate.", "cluster_smiles": "C[Si](C)(C)[O:2][Si:1](C)(C)C", "etchant_smiles": "[OH-:3]", "numbered_atoms": "1 is the centre, 2 leaves it, and 3 or an atom like it attacks. Protons on N, O, S and halogens are free to move, so the names are of the starting forms.", "total_charge": -1, "method": {"search": "A learned potential (OrbMol-v2), with a correction for the solvent that we fitted to DFT, searched at random for the complexes, intermediates and saddles, with protons passing directly or by way of the other molecules. It kept only paths on which the named etchant breaks the named bond, though a water may bind the centre too, and which leave the cluster's other bonds whole. So an attack by another of the molecules, on another bond or on a capping group may be faster. Most of that search ran on a quicker network that we taught to copy the potential, which then refined the lowest. All structures are closed shells, so no path by way of radicals, or of the solid's own electrons and holes, was searched.", "structures_and_vibrations": "B3LYP-D4 in PySCF, in a C-PCM continuum of water with SMD's radii (but at least 2 Å for metals), then converged the lowest candidates, followed each saddle downhill to both its ends by relaxations in short steps, and gave the vibrations, by differences of its forces. Its basis is def2-SVP on H to F, and def2-TZVP on heavier atoms without the main groups' f functions, with diffuse functions on N, chalcogens and halogens. Every structure, vibration and energy here is from DFT or beyond. ", "energies": "Final energies are single points by PySCF, in the def2-TZVPD basis with density fitting, in SMD's continuum of water at 25 °C, with SMD18's radii for Br and I and at least 2 Å for each metal. Elements past Kr have def2's scalar-relativistic core potentials, and there is no other relativity, no spin–orbit coupling and no counterpoise correction. The second continuum is C-PCM, with 1.2 times the van der Waals radii (1.32 Å for H, and at least 2.4 Å for metals) and no surface tensions. The values in a vacuum are on the same structures. There most ions with two or more negative charges don't bind their last electrons, which only the basis holds in. CCSD(T) is a composite estimate of its basis limit in a vacuum, with ωB97M-V's solvation energy added: Hartree–Fock in quadruple zeta, MP2's correlation extrapolated from triple and quadruple zeta (both by PySCF), and Psi4's DLPNO-CCSD(T) less its local MP2 in triple zeta, with its normal cut-offs, but for a tight one on pairs and looser ones on triples. The bases are jun-cc-pV(n+d)Z for H, B to F and Al to Cl, cc-pwCVnZ for the d block, and aug-cc-pwCVnZ less its highest diffuse shell for the heavier p block, with core potentials from Cu on. The d block's outer cores and the heavier p block's d shells are correlated, and other cores are frozen. On 14 small reactions of ours, the local approximation was 0.014 eV (0.6% of their mean size) from canonical CCSD(T) on average, and at most 0.04 eV (3%), and bound every complex a little too weakly.", "charges_and_bond_orders": "Charges, Wiberg's bond orders (both in intrinsic atomic orbitals) and frontier levels are ωB97M-V's in SMD. Atoms are numbered by their lines in that point's own structure, and angles are in degrees.", "free_energies": "A free energy adds to each method's energy the zero-point and thermal terms of a rigid rotor and harmonic oscillator, with Grimme's free-rotor entropy for soft modes, at 1 mol/L. Each state is the lowest arrangement that was found for it, with no symmetry number or entropy of conformers, so values are for one bond. Changes of conformer and of hydrogen bonds, the moves of protons away from an intermediate's centre or within the reactants' and products' complexes, and a metal's uptake of water are all taken to be fast.", "barriers_and_rates": "The barrier is the largest rise in free energy along the path, from the separate reactants, their complex, or any intermediate that is reached before that rise's top. B3LYP-D4, with estimated thermal terms, judges which minima off the path are so reached. But where such a minimum seemed deep enough to raise the barrier, and its way in lay within about 30 kJ/mol of that top, ωB97M-V at 25 °C settles it for all methods. Every method's barrier is along the path that is lowest by ωB97M-V, which needn't be its own lowest. Rates are Eyring's, with no tunnelling or recrossing. The continuum is that of pure water at 25 °C at every temperature, which is a rough stand-in for a hot or concentrated bath, and its own entropy is counted in the energy. Bringing molecules together costs a gas's entropy here, so a barrier from the separate reactants probably grows too fast with temperature, by roughly 15 kJ/mol in 100 K, and these rates give no reliable activation energy."}, "known_errors": "These calculations missed their check against measurements, in every method. On 31 measured rates of molecules in water, ωB97M-V's barriers are 13 kJ/mol (17%) off on average, which is over a hundredfold in rate. It orders 49 of 53 clearly different pairs of molecules' rates rightly, but its differences are about as far off as the measured ones are large. Against 19 etch rates of Si, Ge and their compounds, each taken as one site's barrier, it's 27 kJ/mol (30%) off, and orders only 16 of 21 clear pairs rightly, so it doesn't predict selectivities. Its 22 activation energies are 30 kJ/mol (51%) too low on average. No molecule tested an oxidation, fluoride's attack on Si, or any bond of Si or Ge but Si–O, and nothing tested HfO₂, ZrO₂, a low-k film or any III–V compound but AlN. For Si–O bonds, ωB97M-V's barriers are 13 kJ/mol (19%) too high on average for four methylsiloxanes with H₃O⁺ and OH⁻, but 30 (30%) too low against six etch rates of silica. Water's own path also runs in such a bath, so a barrier above water's doesn't mean that this etchant slows the step. In our own tests, three new searches in place of the one, with an earlier and less thorough way of following them up, moved 102 barriers by 4 kJ/mol (6%) on average, 13 of them by over 10, and by at most 26. Converging and vibrating the structures again in a triple-zeta basis on every atom moved 21 smaller cases' barriers by 1.2 kJ/mol (1.4%) on average, and by at most 4. The forces leave out the grid's response. Adding it, on a finer grid, moved 34 structures' free energies by 0.3 kJ/mol on average (0.4% of a typical barrier), and by at most 3.", "separate_reactants": {"about": "The zero of every level is the cluster alone at 1 mol/L, and the etchant together with its waters at 1 mol/L, each in the continuum.", "cluster": {"centre": "Si6", "centre's_charge": 1.59, "centre's_neighbours": [{"atoms": "Si6–O5", "group": "O(Si), which leaves", "length_ang": 1.661, "bond_order": 0.73, "charge": -0.99, "hydrogen_bonds_accepted": 0}, {"atoms": "Si6–C7", "group": "CH₃", "length_ang": 1.869, "bond_order": 0.81, "charge": -0.92, "angle_from_the_leaving_atom": 109}, {"atoms": "Si6–C8", "group": "CH₃", "length_ang": 1.868, "bond_order": 0.82, "charge": -0.91, "angle_from_the_leaving_atom": 109}, {"atoms": "Si6–C9", "group": "CH₃", "length_ang": 1.865, "bond_order": 0.83, "charge": -0.91, "angle_from_the_leaving_atom": 107}], "highest_filled_eV": -9.89, "lowest_empty_eV": 1.028}, "etchant_with_its_waters": {"molecules": "OH⁻ + 3 H₂O", "highest_filled_eV": -9.85}}, "mechanism": "associative: the centre takes a new group, and the bond breaks afterwards", "lowest_path_found": [{"point": "the reactants' complex", "molecules": "Si₂C₆H₁₈O + OH⁻ + 3 H₂O", "free_energy_at_25_C_kJ_per_mol": {"ωB97M-V": 31.4, "PBE0-D3(BJ)": 33.2, "r²SCAN-D4": 29.8, "LC-ωPBE-D3(BJ)": 34.5, "ωB97M-V in C-PCM": 38.1}, "energy_without_thermal_terms_by_ωB97M-V_kJ_per_mol": -32.3, "centre": "Si6", "centre's_charge": 1.56, "centre's_neighbours": [{"atoms": "Si6–O5", "group": "O(Si), which leaves", "length_ang": 1.679, "bond_order": 0.7, "charge": -0.97, "hydrogen_bonds_accepted": 2}, {"atoms": "Si6–C7", "group": "CH₃", "length_ang": 1.863, "bond_order": 0.84, "charge": -0.9, "angle_from_the_leaving_atom": 107}, {"atoms": "Si6–C8", "group": "CH₃", "length_ang": 1.865, "bond_order": 0.83, "charge": -0.91, "angle_from_the_leaving_atom": 108}, {"atoms": "Si6–C9", "group": "CH₃", "length_ang": 1.866, "bond_order": 0.83, "charge": -0.91, "angle_from_the_leaving_atom": 109}], "imaginary_modes_counted_as_real_per_cm": ["31i"]}, {"point": "saddle 1", "what": "Between the two ends of its descents, Si6–O10 forms.", "unstable_mode_per_cm": "113i", "that_mode_mostly_changes": ["Si6–O10"], "free_energy_at_25_C_kJ_per_mol": {"ωB97M-V": 80.3, "PBE0-D3(BJ)": 90.0, "r²SCAN-D4": 84.3, "LC-ωPBE-D3(BJ)": 88.4, "ωB97M-V in C-PCM": 87.4}, "energy_without_thermal_terms_by_ωB97M-V_kJ_per_mol": 15.3, "centre": "Si6", "centre's_charge": 1.51, "centre's_neighbours": [{"atoms": "Si6–O5", "group": "O(Si), which leaves", "length_ang": 1.763, "bond_order": 0.57, "charge": -0.99, "hydrogen_bonds_accepted": 1}, {"atoms": "Si6–C7", "group": "CH₃", "length_ang": 1.886, "bond_order": 0.83, "charge": -0.88, "angle_from_the_leaving_atom": 97}, {"atoms": "Si6–C8", "group": "CH₃", "length_ang": 1.886, "bond_order": 0.83, "charge": -0.87, "angle_from_the_leaving_atom": 100}, {"atoms": "Si6–C9", "group": "CH₃", "length_ang": 1.884, "bond_order": 0.83, "charge": -0.88, "angle_from_the_leaving_atom": 97}, {"atoms": "Si6–O10", "group": "OH", "length_ang": 2.34, "bond_order": 0.21, "charge": -0.89, "hydrogen_bonds_accepted": 2, "angle_from_the_leaving_atom": 177}]}, {"point": "intermediate 1", "what": "an adduct", "molecules": "Si₂C₆H₁₉O₂⁻ + 3 H₂O", "free_energy_at_25_C_kJ_per_mol": {"ωB97M-V": 75.4, "PBE0-D3(BJ)": 86.5, "r²SCAN-D4": 81.3, "LC-ωPBE-D3(BJ)": 84.6, "ωB97M-V in C-PCM": 79.8}, "energy_without_thermal_terms_by_ωB97M-V_kJ_per_mol": 7.3, "centre": "Si6", "centre's_charge": 1.51, "centre's_neighbours": [{"atoms": "Si6–O5", "group": "O(Si), which leaves", "length_ang": 1.841, "bond_order": 0.48, "charge": -1.0, "hydrogen_bonds_accepted": 1}, {"atoms": "Si6–C7", "group": "CH₃", "length_ang": 1.896, "bond_order": 0.81, "charge": -0.87, "angle_from_the_leaving_atom": 96}, {"atoms": "Si6–C8", "group": "CH₃", "length_ang": 1.896, "bond_order": 0.81, "charge": -0.87, "angle_from_the_leaving_atom": 90}, {"atoms": "Si6–C9", "group": "CH₃", "length_ang": 1.895, "bond_order": 0.82, "charge": -0.88, "angle_from_the_leaving_atom": 93}, {"atoms": "Si6–O12", "group": "OH", "length_ang": 2.004, "bond_order": 0.37, "charge": -0.86, "hydrogen_bonds_accepted": 2, "angle_from_the_leaving_atom": 176}]}, {"point": "saddle 2", "what": "Between the two ends of its descents, Si6–O5 breaks.", "unstable_mode_per_cm": "102i", "that_mode_mostly_changes": ["O5–Si6"], "free_energy_at_25_C_kJ_per_mol": {"ωB97M-V": 82.6, "PBE0-D3(BJ)": 95.9, "r²SCAN-D4": 88.6, "LC-ωPBE-D3(BJ)": 93.4, "ωB97M-V in C-PCM": 91.2}, "energy_without_thermal_terms_by_ωB97M-V_kJ_per_mol": 10.2, "centre": "Si6", "centre's_charge": 1.52, "centre's_neighbours": [{"atoms": "Si6–O5", "group": "O(Si), which leaves", "length_ang": 2.251, "bond_order": 0.24, "charge": -0.99, "hydrogen_bonds_accepted": 2}, {"atoms": "Si6–C7", "group": "CH₃", "length_ang": 1.882, "bond_order": 0.83, "charge": -0.87, "angle_from_the_leaving_atom": 84}, {"atoms": "Si6–C8", "group": "CH₃", "length_ang": 1.884, "bond_order": 0.83, "charge": -0.88, "angle_from_the_leaving_atom": 86}, {"atoms": "Si6–C9", "group": "CH₃", "length_ang": 1.882, "bond_order": 0.83, "charge": -0.88, "angle_from_the_leaving_atom": 87}, {"atoms": "Si6–O12", "group": "OH", "length_ang": 1.806, "bond_order": 0.54, "charge": -0.91, "hydrogen_bonds_accepted": 1, "angle_from_the_leaving_atom": 176}]}, {"point": "the products' complex", "molecules": "SiC₃H₉O⁻ + SiC₃H₁₀O + 3 H₂O", "free_energy_at_25_C_kJ_per_mol": {"ωB97M-V": 21.3, "PBE0-D3(BJ)": 19.7, "r²SCAN-D4": 14.4, "LC-ωPBE-D3(BJ)": 26.3, "ωB97M-V in C-PCM": 22.7}, "energy_without_thermal_terms_by_ωB97M-V_kJ_per_mol": -46.4, "centre": "Si6", "centre's_charge": 1.58, "centre's_neighbours": [{"atoms": "Si6–O5", "group": "O(Si), which leaves", "length_ang": 3.629, "bond_order": 0, "charge": -1.0, "hydrogen_bonds_accepted": 3}, {"atoms": "Si6–C7", "group": "CH₃", "length_ang": 1.871, "bond_order": 0.81, "charge": -0.92}, {"atoms": "Si6–C8", "group": "CH₃", "length_ang": 1.871, "bond_order": 0.82, "charge": -0.91}, {"atoms": "Si6–C9", "group": "CH₃", "length_ang": 1.868, "bond_order": 0.83, "charge": -0.91}, {"atoms": "Si6–O10", "group": "OH", "length_ang": 1.665, "bond_order": 0.76, "charge": -0.92, "hydrogen_bonds_accepted": 1}], "imaginary_modes_counted_as_real_per_cm": ["69i"]}], "barrier": {"at_25_C_kJ_per_mol": {"ωB97M-V": 82.6, "PBE0-D3(BJ)": 95.9, "r²SCAN-D4": 88.6, "LC-ωPBE-D3(BJ)": 93.4, "ωB97M-V in C-PCM": 91.2}, "range_over_the_methods_kJ_per_mol": 13.3, "that_range_as_percent_of_ωB97M-V's_barrier": 16, "by_ωB97M-V_it_runs": "from the separate reactants to saddle 2", "its_parts_by_ωB97M-V_kJ_per_mol": {"energy_in_a_vacuum": -39.9, "the_continuum": 50.1, "zero_point_energy": 15.6, "thermal_enthalpy": -1.7, "minus_T_times_entropy": 58.5}, "the_same_rise_by_the_structures'_B3LYP-D4_kJ_per_mol": 105.2}, "rates": [{"celsius": 25, "barrier_by_ωB97M-V_kJ_per_mol": 82.6, "log10_of_the_rate_per_second_with_1_mol_per_L_of_etchant": {"ωB97M-V": -1.7, "PBE0-D3(BJ)": -4.0, "r²SCAN-D4": -2.7, "LC-ωPBE-D3(BJ)": -3.6, "ωB97M-V in C-PCM": -3.2}, "log10_of_the_dilute_rate_constant_from_the_separate_reactants_by_ωB97M-V_L_per_mol_s": -1.7}, {"celsius": 80, "barrier_by_ωB97M-V_kJ_per_mol": 93.3, "log10_of_the_rate_per_second_with_1_mol_per_L_of_etchant": {"ωB97M-V": -0.9, "PBE0-D3(BJ)": -2.9, "r²SCAN-D4": -1.8, "LC-ωPBE-D3(BJ)": -2.5, "ωB97M-V in C-PCM": -2.2}}], "net_reaction": {"about": "That bond's reaction with the neutral reagent, between separate molecules in the continuum with no explicit water, each at 1 mol/L but for water, which is pure. Against eight measured equilibria, ωB97M-V's net reactions are 28 kJ/mol (109%) too favourable for the four in which HF replaces a borate's OH, and 6 (47%) off on average for the rest.", "smiles": "C[Si](C)(C)O[Si](C)(C)C + O >> C[Si](C)(C)O + C[Si](C)(C)O", "free_energy_at_25_C_kJ_per_mol": {"ωB97M-V": 5.7, "PBE0-D3(BJ)": 6.6, "r²SCAN-D4": 4.2, "LC-ωPBE-D3(BJ)": 9.1, "CCSD(T)": 7.3, "ωB97M-V in C-PCM": 4.8}, "energy_without_thermal_terms_by_ωB97M-V_kJ_per_mol": 26.1}, "other_saddles_or_held_points": {"about": "These are the structures' own B3LYP-D4 energies, with no thermal terms, above the reactants' complex. None is on the paths above.", "list": [{"between": ["the reactants' complex", "the products' complex"], "is_a_saddle": true, "energy_kJ_per_mol": 98.6, "changing_bonds_ang": ["O–Si 2.61"]}]}, "starts_in_the_search": 10436, "series": ["C[Si](C)(C)[O:2][Si:1](C)(C)C with each etchant"], "structures_ang": {"the separate cluster": ["C -1.591 -2.694 0.207", "Si -0.609 -1.324 -0.591", "C -1.700 -0.279 -1.690", "C 0.818 -2.022 -1.574", "O -0.004 -0.380 0.636", "Si 0.607 1.143 0.894", "C 1.768 1.582 -0.503", "C -0.810 2.358 0.962", "C 1.515 1.102 2.523", "H -2.014 -3.367 -0.558", "H -2.425 -2.289 0.803", "H -0.955 -3.299 0.875", "H -1.131 0.549 -2.145", "H -2.123 -0.887 -2.508", "H -2.538 0.156 -1.121", "H 1.410 -1.218 -2.039", "H 1.491 -2.613 -0.930", "H 0.450 -2.683 -2.377", "H 2.197 2.587 -0.353", "H 2.601 0.862 -0.567", "H 1.241 1.580 -1.472", "H -1.361 2.378 0.007", "H -1.522 2.091 1.761", "H -0.440 3.378 1.162", "H 1.937 2.094 2.757", "H 0.840 0.818 3.346", "H 2.346 0.377 2.496"], "the reactants' complex": ["C -2.526 0.863 -1.395", "Si -1.556 0.489 0.156", "C -1.022 2.064 0.995", "C -2.554 -0.574 1.319", "O -0.163 -0.353 -0.259", "Si 0.217 -1.588 -1.331", "C 1.815 -2.344 -0.741", "C 0.423 -0.840 -3.027", "C -1.155 -2.852 -1.327", "O 1.859 3.693 3.156", "O 1.237 -0.617 2.331", "O 2.793 1.500 2.139", "O 2.165 1.450 -0.422", "H -1.931 1.466 -2.100", "H -2.836 -0.060 -1.909", "H -3.436 1.433 -1.142", "H -1.909 2.631 1.324", "H -0.441 2.706 0.313", "H -0.402 1.856 1.881", "H -2.868 -1.510 0.831", "H -3.461 -0.038 1.646", "H -1.969 -0.833 2.216", "H 2.613 -1.588 -0.672", "H 1.695 -2.810 0.250", "H 2.145 -3.125 -1.447", "H -0.517 -0.382 -3.375", "H 1.203 -0.062 -3.024", "H 0.717 -1.614 -3.756", "H -1.301 -3.277 -0.321", "H -0.908 -3.678 -2.014", "H -2.110 -2.412 -1.657", "H 2.253 2.841 2.754", "H 1.862 0.176 2.287", "H 0.789 -0.612 1.466", "H 3.732 1.343 2.316", "H 1.728 4.286 2.402", "H 1.369 0.889 -0.410", "H 2.450 1.482 0.547"], "saddle 1": ["C -2.075 0.138 -2.005", "Si -2.315 0.403 -0.166", "C -2.907 2.152 0.148", "C -3.605 -0.799 0.461", "O -0.908 0.136 0.659", "Si 0.809 0.134 0.260", "C 0.853 -1.534 -0.621", "C 0.911 1.723 -0.752", "C 1.456 0.251 2.026", "O 3.081 0.014 -0.288", "O 3.374 -0.092 -2.851", "O 4.191 -1.897 1.047", "O -1.259 -1.730 2.653", "H -3.029 0.298 -2.536", "H -1.334 0.835 -2.427", "H -1.737 -0.889 -2.218", "H -2.192 2.897 -0.236", "H -3.038 2.332 1.228", "H -3.878 2.328 -0.345", "H -3.290 -1.844 0.302", "H -4.558 -0.647 -0.073", "H -3.796 -0.662 1.538", "H -0.084 -2.090 -0.467", "H 0.985 -1.388 -1.705", "H 1.690 -2.157 -0.273", "H 1.755 2.346 -0.418", "H -0.006 2.326 -0.672", "H 1.075 1.497 -1.818", "H 0.684 0.647 2.704", "H 1.750 -0.745 2.399", "H 2.342 0.900 2.095", "H 3.475 0.846 0.008", "H 3.244 -0.038 -1.835", "H 2.570 0.300 -3.221", "H 3.741 -1.134 0.529", "H 3.585 -2.087 1.777", "H -1.135 -1.049 1.945", "H -0.426 -1.720 3.146"], "intermediate 1": ["C 2.650 1.316 -1.956", "Si 1.230 1.750 -0.807", "C 1.764 3.206 0.252", "C -0.242 2.292 -1.837", "O 0.877 0.484 0.175", "Si -0.298 -0.933 0.211", "C -0.244 -1.275 -1.653", "C -1.628 0.177 0.980", "C 0.859 -1.975 1.293", "O -2.308 -2.878 2.862", "O -3.810 -1.898 -1.066", "O -1.646 -2.409 0.352", "O 1.619 0.999 2.727", "H 3.536 1.000 -1.380", "H 2.385 0.495 -2.643", "H 2.939 2.188 -2.568", "H 0.968 3.501 0.956", "H 2.666 2.971 0.839", "H 1.993 4.078 -0.384", "H -0.606 1.487 -2.494", "H -1.081 2.613 -1.197", "H 0.041 3.148 -2.474", "H -1.177 -0.928 -2.128", "H -0.175 -2.359 -1.844", "H 0.596 -0.788 -2.169", "H -2.557 -0.336 1.265", "H -1.218 0.675 1.874", "H -1.883 0.981 0.269", "H 0.825 -3.039 1.008", "H 1.905 -1.637 1.243", "H 0.540 -1.919 2.348", "H -1.550 -2.576 3.383", "H -2.976 -2.088 -0.531", "H -3.501 -1.359 -1.808", "H -2.043 -2.695 1.906", "H -1.278 -3.234 0.005", "H 1.341 0.801 1.791", "H 1.484 0.165 3.200"], "saddle 2": ["C -0.653 1.245 -2.810", "Si 0.309 1.465 -1.206", "C -0.726 2.554 -0.072", "C 1.870 2.431 -1.629", "O 0.710 0.025 -0.540", "Si -0.379 -1.233 0.977", "C -1.803 -1.116 -0.248", "C 0.018 0.128 2.218", "C 0.947 -2.541 0.711", "O -3.521 -0.847 2.976", "O 3.182 0.125 0.410", "O -1.356 -2.211 2.139", "O 1.274 -1.633 -2.532", "H -1.610 0.724 -2.646", "H -0.876 2.228 -3.260", "H -0.076 0.663 -3.548", "H -0.176 2.822 0.845", "H -1.666 2.066 0.229", "H -0.985 3.490 -0.595", "H 2.532 1.849 -2.292", "H 2.443 2.689 -0.723", "H 1.618 3.372 -2.147", "H -2.629 -1.788 0.031", "H -1.468 -1.377 -1.262", "H -2.202 -0.091 -0.293", "H 0.314 -0.336 3.175", "H -0.889 0.722 2.418", "H 0.813 0.814 1.903", "H 1.832 -2.206 0.157", "H 0.507 -3.397 0.170", "H 1.280 -2.922 1.692", "H -2.716 -1.351 2.673", "H 2.235 0.074 0.065", "H 3.258 -0.615 1.028", "H -0.863 -2.447 2.938", "H -3.252 0.082 2.930", "H 1.642 -2.431 -2.128", "H 1.059 -1.029 -1.754"], "the products' complex": ["C -1.109 -1.105 3.554", "Si -1.284 -0.396 1.821", "C -1.278 1.481 1.943", "C -2.942 -0.935 1.117", "O -0.058 -0.913 0.874", "Si 0.831 1.138 -1.985", "C 1.553 -0.176 -3.105", "C -1.035 1.134 -2.120", "C 1.527 2.812 -2.437", "O 1.280 0.845 -0.409", "O 3.587 -0.534 0.273", "O 1.968 -2.209 1.861", "O -0.569 -2.633 -1.041", "H -0.161 -0.784 4.020", "H -1.115 -2.208 3.533", "H -1.934 -0.776 4.209", "H -0.319 1.851 2.343", "H -1.430 1.944 0.954", "H -2.082 1.837 2.610", "H -3.013 -2.035 1.060", "H -3.777 -0.575 1.742", "H -3.085 -0.536 0.098", "H 2.654 -0.188 -3.042", "H 1.186 -1.177 -2.827", "H 1.275 0.008 -4.157", "H -1.482 1.892 -1.456", "H -1.350 1.354 -3.153", "H -1.450 0.152 -1.840", "H 1.103 3.605 -1.799", "H 2.624 2.827 -2.318", "H 1.299 3.061 -3.487", "H 0.720 0.151 0.106", "H 2.842 0.030 -0.042", "H 3.134 -1.170 0.871", "H 2.020 -1.999 2.804", "H 1.149 -1.710 1.524", "H -0.886 -2.107 -1.789", "H -0.393 -1.957 -0.312"]}, "run_times": ["search by a learned potential (OrbMol-v2) plus a model of solvation (38 atoms): 751 s on 32 vCPUs (Intel Xeon).", "convergence of saddles, with the descents to their ends, by B3LYP-D4 in C-PCM water, in PySCF, 3 runs (38 atoms): 809 to 1,361 s each on 16 vCPUs (AMD EPYC).", "relaxation of the lowest candidates by B3LYP-D4 in C-PCM water, in PySCF, 3 runs (38 atoms): 754 to 988 s each on 16 vCPUs (AMD EPYC).", "vibrations by B3LYP-D4 in C-PCM water, in PySCF, 5 runs (38 atoms): 1,009 to 1,977 s each on 32 vCPUs (AMD EPYC, Intel Xeon).", "search by a learned potential (OrbMol-v2) plus a model of solvation, 3 runs (11 to 27 atoms): 20 to 298 s each on 16 vCPUs (AMD EPYC, Intel Xeon).", "relaxation of the lowest candidates by B3LYP-D4 in C-PCM water, in PySCF (27 atoms): 167 s on 8 vCPUs (AMD EPYC).", "vibrations by B3LYP-D4 in C-PCM water, in PySCF (27 atoms): 449 s on 16 vCPUs (AMD EPYC).", "relaxation of the lowest candidates by B3LYP-D4 in C-PCM water, in PySCF, 3 runs (3 to 15 atoms): 17 to 108 s each on 4 vCPUs (AMD EPYC).", "vibrations by B3LYP-D4 in C-PCM water, in PySCF, 3 runs (3 to 15 atoms): 7 to 264 s each on 4 vCPUs (AMD EPYC).", "search by a learned potential (OrbMol-v2) plus a model of solvation (3 atoms): 10 s on 4 vCPUs (AMD EPYC).", "def2-TZVPD single points in PySCF, in four functionals in SMD water, and in ωB97M-V also in C-PCM and a vacuum, 5 runs (38 atoms): 835 to 1,205 s each on 8 vCPUs (AMD EPYC, Intel Xeon).", "def2-TZVPD single points in PySCF, in four functionals in SMD water, and in ωB97M-V also in C-PCM and a vacuum, 4 runs (3 to 27 atoms): 18 to 690 s each on 4 vCPUs (AMD EPYC)."]}